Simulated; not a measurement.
{"formula": "Sr2PtAu3Al4", "space_group": "P-4m2", "property": "Mössbauer parameters", "of": {"nucleus": "197Au"}, "method": {"name": "r²SCAN", "program": "dft", "known_error": "Those of linear gold(I) were 11 to 38% too small, and those of square-planar gold(III) up to 1.9 mm/s off, most of all where the measured one is near zero."}, "notes": ["Spin–orbit coupling is left out, which can move the gradients at and beside Pt and Au. In our tests it moved some heavy elements' by next to nothing, and Bi's in Bi₂Se₃ by over half.", "The line was fitted to shifts from −1.47 to +2.45 mm/s, so one outside that range may be further off."], "caution": "Some of these results are doubtful; see the notes after them.", "structure": {"cell": {"a": 4.474, "c": 10.429}, "sites": [["Sr", "2g", 0, 0.5, 0.2454], ["Pt", "1a", 0, 0, 0], ["Au", "1b", 0.5, 0.5, 0], ["Au", "2g", 0, 0.5, 0.6321], ["Al", "1c", 0.5, 0.5, 0.5], ["Al", "1d", 0, 0, 0.5], ["Al", "2g", 0, 0.5, 0.8826]], "relaxed_in": "r²SCAN", "starting_structure": "a calculated one from the Alexandria database"}, "values": {"sites": {"Au1": {"isomer_shift_mm_per_s": null, "quadrupole_splitting_mm_per_s": 1.22, "Vzz_1e21_V_per_m2": 11.5, "asymmetry": 0, "Vzz_axis": "along c"}, "Au2": {"isomer_shift_mm_per_s": null, "quadrupole_splitting_mm_per_s": -0.06}}}, "ground_state": {"method": "r²SCAN", "program": "dft", "energy_above_hull_meV_per_atom": 38, "magnetic_order": "none"}, "notes_on_the_results": {"notes": ["The parameters are for atoms at rest. Velocities are for the γ ray of 77.3 keV. The splitting has the sign of eQVzz, for the ground level's tabulated quadrupole moment Q of +547 mb (Stone, IAEA, INDC(NDS)-0833, 2021). A site's number counts its element's sites in the structure's order.", "At Au1 the isomer shift comes out as +4.74 mm/s.", "At Au2 the isomer shift comes out as +5.58 mm/s.", "At Au2, a coarser mesh of k-points changes the quadrupole splitting by 0.02 mm/s.", "So its gradient, in 10²¹ V/m², isn't given as a value: Vzz = −0.55 at right angles to c and η = 0.62.", "By Löwdin's projections in the DFT code, Au1's d orbitals hold 9.59 electrons, and dxy + dx²−y² − (dxz + dyz)/2 − dz² is −0.01, with z along the axis of Vzz; Au2's d orbitals hold 9.56 electrons, and dxy + dx²−y² − (dxz + dyz)/2 − dz² is 0.00, with z along the axis of Vzz. These counts move charge from anions to cations, so they compare only between sites with like neighbours, and to about 0.03 electron. A positive imbalance makes Vzz more positive, but uneven p orbitals, which aren't counted, often outweigh it.", "The isomer shift is against a source in Pt, from the density at the nucleus by a straight line that is fitted to the measured shifts of 12 sites. It misses those by nearly a fifth of their range, so the shift isn't given as a value."]}, "run_times": {"this_property": ["r²SCAN single point with electric field gradients (10 atoms, 1,960 k-points): 2.2 min on 4 vCPUs (Intel Xeon).", "r²SCAN single point with electric field gradients on a coarser k-mesh as a check (10 atoms, 864 k-points): 32 s on 4 vCPUs (Intel Xeon).", "r²SCAN single point (10 atoms, 432 k-points): 33 s on 4 vCPUs (AMD EPYC).", "Together these used 13 vCPU-minutes."]}}